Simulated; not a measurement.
{"formula": "MgRh2O4", "space_group": "Fd-3m", "property": "electronic permittivity and Born charges", "method": {"name": "HSE06 perturbation theory, with the ions held, on the structure from r²SCAN", "program": "dft", "known_error": "In our tests of HSE06 on 19 crystals without moments, the electronic permittivity was typically 2% from the measured one, and at worst 35% too low."}, "notes": ["The indices and the reflectance, at normal incidence, hold well below the gap and above the vibrations, and the polarisability is by Clausius and Mossotti's relation.", "Tensors have x along a and y in the plane of a and b, and a Born tensor is that of the atom at its site's listed position, with a row for each direction of the field.", "The structure's stability wasn't tested in HSE06.", "The remaining notes are on the crystal's structure and ground state.", "In our tests on compounds of Rh, Ir, Pd, Pt or Au with oxygen or a halogen, the gap in r²SCAN was typically 30 to 50% narrower than HSE06's, which may itself be too wide."], "values": {"electronic_permittivity": 5.08, "refractive_index": 2.25, "principal_refractive_indices": [2.253, 2.253, 2.253], "birefringence": 0.0, "reflectance_below_the_gap": 0.148, "electronic_polarisability_Å3_per_formula_unit": 10.7, "electronic_permittivity_tensor": [[5.08, 0, 0], [0, 5.08, 0], [0, 0, 5.08]], "born_charges_e": [{"site": "Mg", "mean": 2.29}, {"site": "Rh", "mean": 2.8, "tensor": [[2.8, 0.7, 0.7], [0.7, 2.8, 0.7], [0.7, 0.7, 2.8]]}, {"site": "O", "mean": -1.97, "tensor": [[-1.97, 0.16, 0.16], [0.16, -1.97, 0.16], [0.16, 0.16, -1.97]]}]}, "structure": {"origin_choice": 2, "cell": {"a": 8.548}, "sites": [["Mg", "8a", 0.125, 0.125, 0.125], ["Rh", "16d", 0.5, 0.5, 0.5], ["O", "32e", 0.26, 0.26, 0.26]], "relaxed_in": "r²SCAN", "starting_structure": "a measured one from the Crystallography Open Database"}, "ground_state": {"method": "r²SCAN", "program": "dft", "energy_above_hull_meV_per_atom": 0, "magnetic_order": "none"}, "run_times": {"this_property": ["HSE06 single point (14 atoms, 3×3×3 k-mesh): 20 s on 16 vCPUs (AMD EPYC).", "HSE06 DFPT permittivity and Born charges with their ground state (14 atoms, 3×3×3 k-mesh): 52 s on 16 vCPUs (Intel Xeon).", "Together these used 19 vCPU-minutes."]}}